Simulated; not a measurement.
{"formula": "RbK2NaH4", "space_group": "Cmcm", "property": "band gap", "method": {"name": "HSE06, without phonons or spin–orbit coupling, but for the values that name the coupling", "program": "dft", "known_error": "In our tests on crystals other than halides to which it gave 4 to 6 eV, HSE06 missed 14 measured band gaps by 0.4 eV on average, nearly always too narrow, and 28 edges of absorption by as much, either way."}, "notes": ["HSE06's band edges were sought on its k-mesh, at points where the ground state's bands lie at or near their edges, and where its own levels pointed to a narrower gap. So a place that symmetry doesn't fix is usually taken from those bands, and is only rough.", "Coordinates of k are in the reciprocal axes of the conventional cell."], "structure": {"cell": {"a": 3.974, "b": 13.38, "c": 13.58}, "sites": [["Rb", "4c", 0, 0.1151, 0.25], ["K", "8f", 0, 0.3686, 0.04], ["Na", "4c", 0, 0.8473, 0.25], ["H", "4a", 0, 0, 0], ["H", "4c", 0, 0.4326, 0.25], ["H", "8f", 0, 0.2594, 0.6265]], "relaxed_in": "r²SCAN", "starting_structure": "a calculated one from the Alexandria database"}, "values": {"band_gap_eV": 4.29, "gap_type": "indirect, but nearly direct", "valence_top_at": "Γ", "conduction_bottom_at": "near k = (0.45, 1, 0)", "least_direct_gap_eV": 4.3, "least_direct_gap_at": "Γ", "band_gap_with_spin_orbit_eV": 4.29}, "ground_state": {"method": "r²SCAN", "program": "dft", "energy_above_hull_meV_per_atom": 33, "band_gap_eV": 3.73, "magnetic_order": "none"}, "notes_on_the_results": {"notes": ["Spin–orbit coupling doesn't change the gap in r²SCAN on this structure, and so is taken not to change HSE06's."]}, "run_times": {"this_property": ["HSE06 single point with band energies (16 atoms, 20 k-points, bands at 7 k-points): 21 s on 16 vCPUs (Intel Xeon).", "r²SCAN+SOC single point with band energies (16 atoms, 24 k-points, with a search for the band edges over many further k-points): 9 s on 16 vCPUs (Intel Xeon).", "Together these used 8.0 vCPU-minutes.", "Of these, the runs added for a study of the band edges with spin–orbit coupling (methods run: r²SCAN+SOC) used 2.4 vCPU-minutes.", "A calculation may also rest on runs that weren't added for it."]}}